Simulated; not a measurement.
{"formula": "ScPd8Bi2", "space_group": "Immm", "property": "Bader charges", "method": {"name": "r²SCAN, with Bader's analysis of the density", "program": "our DFT code", "known_error": "In our tests on over 100 crystals, our DFT code's and VASP's mean charges of an element differed by 0.01 e in the median, and by about 0.3 e at most, in perchlorates, where our DFT code's match a calculation with all the electrons."}, "notes": ["Sites are numbered by element in the order of the structure's list, and are given only where an element's atoms differ by 0.05 e or more.", "A Bader charge is not an oxidation state: in a salt it's usually smaller, and in an alloy it also counts how the atoms share the space.", "Our own script averages the atoms' charges, and gives any maximum of the density on a bond between two like atoms of a non-metal or metalloid to those atoms.", "Electrons between the atoms, as in an electride, count as an atom's unless the density has a maximum there.", "The values leave out spin–orbit coupling."], "structure": {"cell": {"a": 3.974, "b": 7.922, "c": 12.331}, "sites": [["Sc", "2a", 0, 0, 0], ["Pd", "4h", 0, 0.2476, 0.5], ["Pd", "4j", 0.5, 0, 0.1562], ["Pd", "8l", 0, 0.2519, 0.1648], ["Bi", "4i", 0, 0, 0.3388]], "relaxed_in": "r²SCAN", "starting_structure": "a calculated one from the Alexandria database"}, "values": {"mean_charges_e": {"Sc": 1.68, "Pd": -0.35, "Bi": 0.57}, "charges_of_unlike_sites_e": {"Pd1": -0.39, "Pd2": -0.39, "Pd3": -0.31}, "mean_basin_volumes_Å3": {"Sc": 9.8, "Pd": 17.8, "Bi": 21.0}}, "ground_state": {"method": "r²SCAN", "program": "our DFT code", "energy_above_hull_meV_per_atom": 31, "magnetic_order": "none"}, "run_times": {"this_property": ["Our DFT code, r²SCAN single point with Bader charges (11 atoms, 540 k-points): 16 s on 16 vCPUs (AMD EPYC)."]}}